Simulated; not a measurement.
{"formula": "BiFeO3", "space_group": "R3m", "property": "refractive index and optical absorption", "method": {"name": "r²SCAN+U by independent particles, moved to HSE06's gap, without excitons, local fields, phonons or spin–orbit coupling", "program": "dft", "known_error": "We have no test on magnets, and in our tests on 54 other crystals with direct gaps over 1.2 eV, it missed the refractive index measured below the gap by 3% on average."}, "notes": ["In a magnet one shift for all transitions is crude, and those within an ion's own shell, which colour many such crystals, are missing. If p, d or f levels of Bi form a band edge, spin–orbit coupling mixes them, which can brighten a weak or forbidden transition, though not one that parity forbids, and can shrink the spread between polarisations.", "Spin–orbit coupling, which is left out, narrows the band gap by an estimated 0.08 eV, and may move the onsets by as much.", "The onsets share the error of HSE06's gap. In our tests on 44 magnetic insulators of 3d metals, HSE06 missed the measured gap, mostly an edge of absorption, by 0.7 eV on average, and was usually too wide.", "The remaining notes are on the crystal's structure and ground state.", "A real form can lie above another if it is made at high pressure or temperature. DFT can also misrank two forms, as r²SCAN puts rutile above anatase, and hcp Co above bcc.", "In our tests on oxides, the gap in r²SCAN with a U missed measured ones by 0.5 eV on average, and was about as often too wide as too narrow.", "r²SCAN+U can choose the wrong magnetic order, or give one to a crystal that really has none."], "values": {"refractive_index_at_long_wavelengths": 2.36, "electronic_permittivity": 5.55, "refractive_index_at_589_nm": 2.46, "refractive_index_at_589_nm_by_polarisation": {"across c": 2.48, "along c": 2.41}, "birefringence_at_long_wavelengths": 0.053, "birefringence_at_589_nm": 0.074, "abbe_number": 18, "onset_of_direct_absorption_at_1_per_μm_eV": 3.89, "onset_above_band_gap_eV": 0.27, "onset_of_direct_absorption_at_10_per_μm_eV": 4.13, "direct_absorption_at_589_nm_per_μm": 0, "efficiency_of_an_ideal_solar_cell_0.5_μm_thick_by_direct_absorption_percent": 0.2}, "measured": ["Measured on BiFeO3 (R3c): refractive index 3.22 (at 600 nm, 298 K, polycrystalline film, graded-index model, spectroscopic ellipsometry).", "Measured on BiFeO3 (rhombohedral 3m perovskite, R3c): refractive index 2.836 (film, 47 nm, at 800 nm, in the basal plane, spectroscopic ellipsometry).", "Measured on BiFeO3 (R3c): refractive index 2.6 (film, at 635 nm, transmission).", "Measured on BiFeO3 (R3c): refractive index 3.22 (at 600 nm, 298 K, polycrystalline film, spectroscopic ellipsometry).", "Measured on BiFeO3 (R3c): refractive index 2.91 (at 1550 nm, 298 K, polycrystalline film, graded-index model, spectroscopic ellipsometry).", "Measured on BiFeO3 (R3c): refractive index 2.91 (at 1550 nm, 298 K, polycrystalline film, spectroscopic ellipsometry).", "Measured on FeBiO3 (R3c): size of the birefringence 0.34 (at 550 nm, optically negative, 297 K, retardation measured on an oblique cut)."], "structure": {"cell": {"a": 5.626, "c": 7.113}, "sites": [["Bi", "3a", 0, 0, 0], ["Fe", "3a", 0, 0, 0.4245], ["O", "9b", 0.1575, 0.8425, 0.2181]], "relaxed_in": "r²SCAN+U (U = 2.5 eV on Fe)", "starting_structure": "a calculated one from the Materials Project"}, "ground_state": {"method": "r²SCAN+U", "program": "dft", "energy_above_hull_meV_per_atom": 23, "magnetic_order": "antiferromagnetic"}, "notes_on_the_results": {"notes": ["Every transition is moved up by 0.94 eV, which makes the least direct gap 3.62 eV, as in HSE06. That is also its band gap.", "The transition across r²SCAN+U's least direct gap is weak: its Kane energy 2|p|²/m is 0.03 eV, as a mean over polarisations (0.05 across c and 0.00 along c). That is summed over the 2 transitions within about 0.03 eV of the lowest. The first transition at that point whose mean Kane energy is 1 eV or more lies 1.41 eV higher.", "Some polarisation reaches 1 per μm at 3.87 eV, and at 4.02 eV all of them do, a spread of 0.15 eV. By axis, it is first reached at 3.87 eV across c and 4.02 eV along c.", "Up to 11 eV, the mean ε₂, smoothed, has peaks of 8.4 at 5.6 eV and 7.6 at 7.5 eV.", "The remaining notes are on the crystal's structure and ground state.", "Another structure of this formula, a measured one (COD 2102909) in space group R3c, lies 20 meV per atom below the crystal."]}, "run_times": {"this_property": ["HSE06 single point (10 atoms, 4×4×4 k-mesh, spin-polarised): 38 s on 16 vCPUs (AMD EPYC).", "r²SCAN+U single point with independent-particle optics, 2 runs (10 atoms, 7×7×7 k-mesh, spin-polarised): 48 s (1 k-point for the optics, 26 empty bands) and 13 min (40 empty bands) on 4 vCPUs (AMD EPYC).", "Together these used 63 vCPU-minutes."]}}